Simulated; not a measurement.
{"formula": "Ba4PdIn3", "space_group": "Pmm2", "property": "plasma frequency and Fermi velocity", "method": {"name": "r²SCAN", "program": "The DFT code and BoltzTraP2 26.3.1", "known_error": "In our tests on 28 metals, its plasma frequencies missed the measured ones by 13% in the median and were mostly too high, most of all in the magnets Fe and FeSn, at 1.7 and 2.6 times the measured."}, "notes": ["BoltzTraP2 interpolated the bands from 810 irreducible k-points. The sums over the Fermi surface are at 300 K, without spin–orbit coupling. The plasma frequency is Drude's, unscreened. All electrons are taken to have one mean free path λ, which isn't calculated. Correlations that make electrons heavier are left out.", "These are the figures of the magnetic order that is given, and can change much with that order."], "caution": "The crystal's structure or ground state is in some doubt; see the notes after the results.", "structure": {"cell": {"a": 5.182, "b": 4.874, "c": 12.389}, "sites": [["Ba", "1a", 0, 0, 0], ["Ba", "1b", 0, 0.5, 0.3007], ["Ba", "1c", 0.5, 0, 0.5283], ["Ba", "1d", 0.5, 0.5, 0.7991], ["Pd", "1a", 0, 0, 0.7135], ["In", "1b", 0, 0.5, 0.6098], ["In", "1c", 0.5, 0, 0.2209], ["In", "1d", 0.5, 0.5, 0.0884]], "relaxed_in": "r²SCAN", "starting_structure": "a calculated one from the Alexandria database"}, "values": {"plasma_frequency_eV": 1.9, "rms_fermi_velocity_1e5_m_per_s": 2.47, "resistivity_times_mean_free_path_1e-16_ohm_m2": 37.8, "lowest_plasma_frequency_eV": 1.44, "highest_plasma_frequency_eV": 2.16, "resistivity_times_mean_free_path_along_best_axis_1e-16_ohm_m2": 30.0, "resistivity_times_mean_free_path_along_worst_axis_1e-16_ohm_m2": 54.8, "spin_polarisation_of_current_percent": -14}, "ground_state": {"method": "r²SCAN", "program": "dft", "energy_above_hull_meV_per_atom": 50, "magnetic_order": "ferromagnetic", "kind_of_order_is_decided_in_this_method": false}, "notes_on_the_results": {"notes": ["The plasma frequency is 2.16 eV along b, 2.02 along a and 1.44 along c, with a root mean square of 1.90.", "The resistivity times λ is 30.0 × 10⁻¹⁶ Ω m² along b, 36.0 along a and 54.8 along c, with a harmonic mean of 37.8.", "The mean plasma frequency is 1.25 eV for the majority spin and 1.43 eV for the minority spin, which add in squares. In these sums the two spins have 0.51 and 0.37 states per eV and atom, with root-mean-square velocities of 2.13 and 2.89 × 10⁵ m/s. With one relaxation time, the current's spin polarisation is 14%, in favour of the minority spin.", "The remaining notes are on the crystal's structure and ground state.", "The magnetic order is undecided, since no order with opposed spins was tried. DFT often gives a metal weak moments that the real one lacks, so this one's may not be real."]}, "run_times": {"this_property": ["r²SCAN single point with band energies, 7 runs (8 atoms, 288 k-points, spin-polarised): from 52 s (bands at 125 k-points) to 2.2 min (bands at 810 k-points) on 16 vCPUs (AMD EPYC), summing to 9.9 min.", "BoltzTraP2, band interpolation and Boltzmann transport, 4 runs (8 atoms, 14 bands): from 4 s (54 irreducible k-points) to 12 s (810 irreducible k-points) on 4 vCPUs (AMD EPYC), summing to 26 s.", "Together these used 2.7 vCPU-hours."]}}